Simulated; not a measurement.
{"title": "On ScF₃(100) at its fivefold site, one Sc atom takes 3 Cl in exchange for the surface's halide", "sort": "ligand exchange", "process": "A model of a step in thermal atomic layer etching. Materials and reagents are varied systematically, so this pair needn't be a known or workable etch.", "surface": "ScF₃(100) at its fivefold site. The reacting atom is one of the top Sc atoms, chosen for its low coordination. It starts with 5 F as neighbours, of which no F is terminal.", "notation": "Each energy is that of its equation's right side less the left, so it's negative where energy is released. What isn't in square brackets is a gas.", "series": [{"series": "On fluorides and fluorinated surfaces, a metal atom takes 3 Cl in exchange for the surface's halide", "what_changes": "the surface", "here": "ScF₃(100) at its fivefold site"}, {"series": "On ScF₃(100) at its fivefold site, one Sc atom takes 3 of an anionic ligand in exchange for the surface's halide", "what_changes": "the ligand", "here": "Cl"}, {"series": "On ScF₃(100) at its fivefold site, one Sc atom takes one Cl after another", "what_changes": "their number", "here": 3}, {"series": "On fluorides and fluorinated surfaces, a metal atom takes as many Cl as its valence", "what_changes": "the surface", "here": "ScF₃(100) at its fivefold site"}], "method": {"slab": "The slab was cut from the crystal, at r²SCAN+rVV10's lattice, as a stoichiometric and nonpolar one whose ending the learned potential PET-MAD chose. Both its sides were relaxed in r²SCAN+rVV10 before its lowest atoms were held. For this record DFT relaxed all but the 35 held atoms of the slab's 120 (Sc₃₀F₉₀), in a periodic cell of 12.72 by 12.72 Å at 90° (1.62 nm²) that is 32.5 Å high.", "dft": "Plane-wave PAW DFT in our DFT code, with a cutoff of 570 eV (around which the plane waves fade out), the Γ point alone, Gaussian smearing of 0.02 eV and a dipole correction. Each gas is one molecule in a box, at the same cutoff. Structures were converged on r²SCAN+rVV10's own forces, to 0.03 eV/Å unless a doubt says otherwise, by our optimiser, in which a learned potential only chooses the next point. Each energy is then a single point with a search for lower electronic states, magnetic ones included. The values in HSE06-D3(BJ), rev-vdW-DF2, RPBE and ωB97M-V are such single points on r²SCAN+rVV10's structures, and not those methods' own minima or saddles. RPBE has no dispersion term, so can put a state that dispersion binds, as it does a large adsorbed molecule, far too high.", "search": "Each changed surface was searched with the potential PET-MAD-S 1.6, learned from r²SCAN without spin, with D3(BJ) added, in 432 to 528 relaxations from random starts, short hot dynamics, ligands placed anew and hops of anions. Only forms in which every ligand is whole and bonded to the reacting atom, and no other metal atom has moved by over 1.6 Å, were counted. Those counts include a deeper search, from new starts and with more moves of anions, for the surface with 2 Cl on its Sc atom and 2 F fewer, the surface with 3 Cl on its Sc atom and 3 F fewer and the surface without its Sc atom and 3 F. The vacancy was also searched without the limit on moves. More starts were then made from these states' forms and their relatives' (with other ligands, or more or fewer, on this slab or a like one), and most were first relaxed and ranked with a second learned potential. Such a start led DFT to the given form of [the surface with 2 Cl on its Sc atom and 2 F fewer], [the surface with 3 Cl on its Sc atom and 3 F fewer], [the surface without its Sc atom and 3 F] and [the surface without its Sc atom and 3 F, with its other metal atoms free to change sites]. This record's counts and times leave out that ranking, and the starts that weren't kept. Molecules' shapes and spins were searched with the learned potential OrbMol-v2. DFT relaxed the lowest one or few of each, and its own lowest is given. A lower form may exist.", "crystal": "The bulk crystal is ScF₃ in the space group Pm-3m, relaxed in r²SCAN+rVV10, with a 5×5×5 mesh of k-points."}, "known_errors": ["This sort missed our check against the temperatures at which chlorosilanes and TiCl₄ begin to etch fluoride powders, which tests only an order. Over 17 cases, the energy of an atom's whole removal from one flat face in r²SCAN+rVV10 put 28 of 38 like pairs (74%) in the measured order, where the mark was 75% and chance gives 50%. Those cases rest on seven slabs, and no other ligand or sort of surface was tested.", "A search with twice the effort and another seed led DFT to a form of one of the changed surfaces over 0.1 eV lower in 11 of 46 repeated cases (by up to 1.33 eV). Those repeats were made without any deeper search. On halides, slabs with 1.5 to 2.1 times the atoms changed 12 cases' energies by 0.076 eV on average (2.1% of their mean size), and by at most 0.22. VASP, on the same structures and where it found the same total moments, changed 26 cases' energies by 0.035 eV on average (1.3% of their mean size), and by at most 0.18. A finer k-mesh changed 24 cases' energies by 0.007 eV on average (0.2% of their mean size), and by at most 0.08.", "With two or more ligands on the atom, one search alone can miss a far lower form. ", "Molecules and crystals passed our check of the changes between like cases, against measured or tabulated enthalpies, which include the vibrations that these energies lack. r²SCAN+rVV10's mean errors, with their shares of the enthalpies' mean size, were 0.17 eV (5%) for 19 sublimations of halides, 0.10 eV (9%) for 13 gaseous dimers and adducts, 0.31 eV (33%) for 9 gas reactions that each exchange two to four F for Cl (half of it from InF₃ alone) and 0.33 eV (35%) for 4 reactions that form gaseous acetylacetonates. In the first two groups its values mostly lie above the enthalpies. On r²SCAN+rVV10's structures the four shares were 4, 8, 50 and 52% in HSE06-D3(BJ); 11, 10, 39 and 46% in rev-vdW-DF2; 43, 42, 41 and 53% in RPBE; 4, 5, 35 and 24% in ωB97M-V.", "Energies are electronic ones, extrapolated to no smearing, with no zero-point, thermal or entropy terms and no spin–orbit coupling. They hold for this slab and coverage, and the slab's size wasn't varied for this case.", "These are differences between minima. No barrier was calculated, nor any decomposition of the ligands, and each gas is the one written molecule, though some would condense or form larger ones."], "doubts": ["Some of these results are doubtful; see the notes after them."], "values": [{"quantity": "energy to take up the last ligand from its acid", "definition": "[the surface with 2 Cl on its Sc atom and 2 F fewer] + HCl → [the surface with 3 Cl on its Sc atom and 3 F fewer] + HF", "eV": {"r²SCAN+rVV10": 0.47, "HSE06-D3(BJ)": 0.5, "rev-vdW-DF2": 0.58, "RPBE": 0.94, "ωB97M-V": 0.45}, "agreement": "The 4 methods with dispersion agree on the sign, and span 0.13 eV, or 28% of r²SCAN+rVV10's value. RPBE, without dispersion, has the same sign as r²SCAN+rVV10."}, {"quantity": "energy for the atom to leave with its ligands", "definition": "[the surface with 3 Cl on its Sc atom and 3 F fewer] → [the surface without its Sc atom and 3 F] + ScCl₃", "eV": {"r²SCAN+rVV10": 4.86, "HSE06-D3(BJ)": 5.12, "rev-vdW-DF2": 4.36, "RPBE": 3.2, "ωB97M-V": 5.0}, "agreement": "The 4 methods with dispersion agree on the sign, and span 0.76 eV, or 16% of r²SCAN+rVV10's value. RPBE, without dispersion, has the same sign as r²SCAN+rVV10."}, {"quantity": "energy for the atom to leave as its plain halide", "definition": "[the starting surface] → [the surface without its Sc atom and 3 F] + ScF₃", "eV": {"r²SCAN+rVV10": 5.04, "HSE06-D3(BJ)": 5.53, "rev-vdW-DF2": 4.78, "RPBE": 4.57, "ωB97M-V": 5.09}, "agreement": "The 4 methods with dispersion agree on the sign, and span 0.75 eV, or 15% of r²SCAN+rVV10's value. RPBE, without dispersion, has the same sign as r²SCAN+rVV10."}, {"quantity": "energy of the whole removal from this site", "definition": "[the starting surface] + 3 HCl → [the surface without its Sc atom and 3 F] + ScCl₃ + 3 HF", "eV": {"r²SCAN+rVV10": 5.43, "HSE06-D3(BJ)": 5.75, "rev-vdW-DF2": 5.31, "RPBE": 5.08, "ωB97M-V": 5.5}, "agreement": "The 4 methods with dispersion agree on the sign, and span 0.44 eV, or 8% of r²SCAN+rVV10's value. RPBE, without dispersion, has the same sign as r²SCAN+rVV10."}, {"quantity": "energy of the vacancy's healing", "definition": "[the surface without its Sc atom and 3 F] → [the surface without its Sc atom and 3 F, with its other metal atoms free to change sites]", "eV": {"r²SCAN+rVV10": -0.47, "HSE06-D3(BJ)": -0.46, "rev-vdW-DF2": -0.44, "ωB97M-V": -0.5}}, {"quantity": "energy of the whole removal from the bulk crystal", "definition": "[one Sc atom's share of the bulk crystal] + 3 HCl → ScCl₃ + 3 HF", "eV": {"r²SCAN+rVV10": 4.16, "HSE06-D3(BJ)": 3.92, "rev-vdW-DF2": 3.79, "RPBE": 2.99, "ωB97M-V": 4.2}, "agreement": "The 4 methods with dispersion agree on the sign, and span 0.41 eV, or 10% of r²SCAN+rVV10's value. RPBE, without dispersion, has the same sign as r²SCAN+rVV10."}, {"quantity": "energy to take up the last ligand from another reagent", "definition": "[the surface with 2 Cl on its Sc atom and 2 F fewer] + SiCl₄ → [the surface with 3 Cl on its Sc atom and 3 F fewer] + SiFCl₃", "eV": {"r²SCAN+rVV10": -0.08, "HSE06-D3(BJ)": 0.06, "rev-vdW-DF2": 0.1, "RPBE": 0.47, "ωB97M-V": -0.07}, "agreement": "The 4 methods with dispersion disagree on the sign, and span 0.18 eV. RPBE, without dispersion, has the opposite sign to r²SCAN+rVV10."}, {"quantity": "energy of the whole removal from this site by that reagent", "definition": "[the starting surface] + 3 SiCl₄ → [the surface without its Sc atom and 3 F] + ScCl₃ + 3 SiFCl₃", "eV": {"r²SCAN+rVV10": 3.8, "HSE06-D3(BJ)": 4.45, "rev-vdW-DF2": 3.87, "RPBE": 3.69, "ωB97M-V": 3.93}, "agreement": "The 4 methods with dispersion agree on the sign, and span 0.65 eV, or 17% of r²SCAN+rVV10's value. RPBE, without dispersion, has the same sign as r²SCAN+rVV10."}], "notes": ["In the search for the surface with 3 Cl on its Sc atom and 3 F fewer, the learned potential met a form 0.43 eV below the given one, in which a ligand was no longer bonded to the reacting atom, and which DFT didn't calculate. That form was passed over, so the state may be metastable.", "The energies of leaving and removal are to the vacancy at the atom's own site. Adding the energy of healing gives them once its neighbours have moved. The healed form includes a wider rearrangement of the slab."], "states": {"about": "All of these are r²SCAN+rVV10's, unless a key names another method. An atom's number is its place in the cell, and a bonded neighbour is any atom within about 1.3 times the sum of the covalent radii. A slab's gap and edges are those of the whole thin slab at its k-points, surface states and underside included, so they aren't the material's own. Where a molecule has no bound empty level, its LUMO is a state of its box. The dipole is the whole cell's, and is positive where its positive end is on top. Numbers differ from state to state. Positions are those of the reacting atom, its ligands and their bonded neighbours, or of the atoms around a vacancy, with the vacuum along +z.", "each": [{"state": "the starting surface", "formula": "Sc₃₀F₉₀", "bonded_neighbours_Å": {"Sc23": "F70 1.92, F97 1.98, F98 1.99, F99 1.99, F92 1.99"}, "bonds_that_tie_it_to_the_surface_Å": {"Sc23": [1.92, 1.98, 1.99, 1.99, 1.99]}, "bader_charges_e": {"Sc23": 2.27}, "gap_eV": {"r²SCAN+rVV10": 5.96, "HSE06-D3(BJ)": 7.66}, "band_edges_from_the_vacuum_eV": {"r²SCAN+rVV10": {"highest_filled": -10.08, "lowest_empty": -4.12}, "HSE06-D3(BJ)": {"highest_filled": -11.18, "lowest_empty": -3.52}}, "dipole_e_Å": 0.01, "positions_Å": "Sc23 8.91 1.27 15.91; F70 8.82 1.41 13.99; F92 10.78 0.63 16.08; F97 9.55 3.12 16.28; F98 7.06 1.87 16.30; F99 8.31 -0.61 16.11"}, {"state": "the surface with 2 Cl on its Sc atom and 2 F fewer", "formula": "Sc₃₀Cl₂F₈₈", "other_starts_relaxed_by_dft_lie_higher_by_eV": [0.24, 0.29, 0.34, 0.38], "bonded_neighbours_Å": {"Sc23": "F70 1.98, F97 1.99, F98 2.00, F92 2.04, Cl120 2.60, Cl119 2.62"}, "bonds_that_tie_it_to_the_surface_Å": {"Sc23": [1.98, 1.99, 2.0, 2.04]}, "ligands'_bonds_to_metal_atoms_Å": ["Cl: Cl119–Sc23 2.62, Cl119–Sc30 2.51", "Cl: Cl120–Sc23 2.60, Cl120–Sc26 2.59"], "rise_from_its_starting_place_Å": 0.01, "bader_charges_e": {"Sc23": 2.22, "Cl119": -0.7, "Cl120": -0.73, "sum over the ligands": -1.43}, "gap_eV": {"r²SCAN+rVV10": 4.95, "HSE06-D3(BJ)": 6.3}, "dipole_e_Å": 0.41}, {"state": "the surface with 3 Cl on its Sc atom and 3 F fewer", "formula": "Sc₃₀Cl₃F₈₇", "other_starts_relaxed_by_dft_lie_higher_by_eV": [0.08, 0.23, 0.31, 0.39], "bonded_neighbours_Å": {"Sc23": "F97 1.97, F70 1.98, F92 2.02, Cl118 2.53, Cl120 2.62, Cl119 2.64"}, "bonds_that_tie_it_to_the_surface_Å": {"Sc23": [1.97, 1.98, 2.02]}, "ligands'_bonds_to_metal_atoms_Å": ["Cl: Cl118–Sc22 2.52, Cl118–Sc23 2.53", "Cl: Cl119–Sc23 2.64, Cl119–Sc30 2.50", "Cl: Cl120–Sc23 2.62, Cl120–Sc26 2.56"], "rise_from_its_starting_place_Å": 0.06, "bader_charges_e": {"Sc23": 2.19, "Cl118": -0.71, "Cl119": -0.7, "Cl120": -0.73, "sum over the ligands": -2.14}, "gap_eV": {"r²SCAN+rVV10": 4.55, "HSE06-D3(BJ)": 5.86}, "band_edges_from_the_vacuum_eV": {"r²SCAN+rVV10": {"highest_filled": -8.12, "lowest_empty": -3.57}, "HSE06-D3(BJ)": {"highest_filled": -8.78, "lowest_empty": -2.92}}, "dipole_e_Å": 0.63, "positions_Å": "Sc22 10.54 5.52 16.00; Sc23 9.25 1.11 15.97; Sc26 4.71 2.69 16.04; Sc30 12.63 -0.08 16.07; F70 8.76 1.55 14.10; F92 11.02 0.72 15.08; F97 8.54 -0.72 15.84; Cl118 9.78 3.35 17.02; Cl119 10.90 0.26 17.85; Cl120 6.88 1.66 16.94"}, {"state": "HCl", "formula": "HCl", "bonded_neighbours_Å": {"H1": "Cl2 1.28"}, "bader_charges_e": {"H1": 0.29, "Cl2": -0.29}}, {"state": "HF", "formula": "HF", "bonded_neighbours_Å": {"H1": "F2 0.92"}, "bader_charges_e": {"H1": 0.72, "F2": -0.72}}, {"state": "the surface without its Sc atom and 3 F", "formula": "Sc₂₉F₈₇", "other_starts_relaxed_by_dft_lie_higher_by_eV": [0.4, 0.5, 0.62, 0.79], "bonded_neighbours_Å": {"Sc13": "F39 1.91, F69 2.00, F68 2.00, F70 2.00, F61 2.01", "Sc25": "F100 1.99, F109 2.03, F77 2.04, F90 2.04, F99 2.08, F101 2.21", "Sc23": "F97 2.00, F108 2.01, F95 2.02, F71 2.03, F92 2.11, F96 2.16", "Sc24": "F74 1.98, F98 2.00, F94 2.00, F108 2.13, F97 2.13, F99 2.14", "Sc28": "F86 2.00, F105 2.01, F106 2.03, F89 2.04, F109 2.11, F100 2.14", "F95": "Sc23 2.02, Sc22 2.11", "F90": "Sc25 2.04, Sc29 2.09"}, "gap_eV": {"r²SCAN+rVV10": 5.6, "HSE06-D3(BJ)": 7.32}, "dipole_e_Å": 0.18, "positions_Å": "Sc13 8.92 1.25 11.89; Sc23 7.74 -3.77 15.88; Sc24 6.18 -6.68 15.83; Sc25 3.96 2.60 15.89; Sc28 1.01 4.07 15.81; F90 2.55 1.25 15.30; F95 9.05 -5.18 15.27"}, {"state": "ScCl₃", "formula": "ScCl₃", "bonded_neighbours_Å": {"Sc1": "Cl3 2.27, Cl4 2.28, Cl2 2.28"}, "bader_charges_e": {"Sc1": 1.98, "Cl2": -0.66, "Cl3": -0.66, "Cl4": -0.66}, "homo_lumo_gap_eV": {"r²SCAN+rVV10": 4.29, "HSE06-D3(BJ)": 5.26}, "positions_Å": "Sc1 7.65 8.09 7.70; Cl2 9.84 8.27 7.10; Cl3 6.17 7.08 6.30; Cl4 6.94 8.92 9.69"}, {"state": "ScF₃", "formula": "ScF₃", "bonded_neighbours_Å": {"Sc1": "F3 1.84, F4 1.84, F2 1.84"}, "bader_charges_e": {"Sc1": 2.16, "F4": -0.72}}, {"state": "the surface without its Sc atom and 3 F, with its other metal atoms free to change sites", "formula": "Sc₂₉F₈₇", "other_starts_relaxed_by_dft_lie_higher_by_eV": [0.77, 0.79, 0.99, 1.0, 1.0, 1.1, 1.26], "bonded_neighbours_Å": {"Sc29": "F69 1.92, F96 1.96, F97 2.02, F91 2.02, F95 2.12", "F95": "Sc22 2.11, Sc29 2.12", "F69": "Sc29 1.92, Sc13 2.10", "F97": "Sc29 2.02, Sc23 2.17", "F96": "Sc29 1.96, Sc25 2.12", "F91": "Sc29 2.02, Sc26 2.12", "Sc26": "F81 1.95, F103 2.03, F104 2.04, F98 2.08, F109 2.09, F91 2.12", "Sc21": "F63 1.96, F105 2.04, F93 2.07, F107 2.10, F108 2.10, F92 2.10"}, "gap_eV": {"r²SCAN+rVV10": 5.53, "HSE06-D3(BJ)": 7.13}, "dipole_e_Å": 1.14}, {"state": "SiCl₄", "formula": "SiCl₄", "bonded_neighbours_Å": {"Si1": "Cl3 2.02, Cl2 2.02, Cl5 2.02, Cl4 2.02"}, "bader_charges_e": {"Si1": 3.03, "Cl5": -0.76}}, {"state": "SiFCl₃", "formula": "SiCl₃F", "bonded_neighbours_Å": {"Si1": "F2 1.57, Cl3 2.01, Cl4 2.01, Cl5 2.01"}, "bader_charges_e": {"Si1": 3.14, "F2": -0.86, "Cl5": -0.76}}]}, "notes_on_the_results": {"doubts": ["In the surface without its Sc atom and 3 F, 3 atoms that lay over 6 Å from the site have moved by over 0.9 Å, so its energy includes a wider rearrangement, and may depend on the cell.", "Against the bulk crystal the vacancy costs 1.28 eV in r²SCAN+rVV10 but 1.83 in HSE06-D3(BJ), so its form may be peculiar to the former."]}, "run_times": ["r²SCAN+rVV10 relaxation in our DFT code, with the learned potential PET-MAD choosing the steps, 25 runs (116 to 120 atoms): 44 to 193 s each on 16 vCPUs (AMD EPYC, AMD EPYC 9755, Intel Xeon).", "r²SCAN+rVV10 single point in our DFT code, with a search for lower electronic states, 25 runs (116 to 120 atoms): 87 to 386 s each on 16 vCPUs (AMD EPYC, AMD EPYC 9755, Intel Xeon).", "search for low forms with the learned potential PET-MAD and D3(BJ), 7 runs (116 to 120 atoms): 970 to 2,983 s each on 16 vCPUs (AMD EPYC, Intel Xeon).", "search for low forms with the learned potential PET-MAD and D3(BJ), 3 runs (116 to 120 atoms): 1,536 to 3,007 s each on 32 vCPUs (AMD EPYC).", "rev-vdW-DF2 single point in our DFT code, with a search for lower electronic states, 5 runs (116 to 120 atoms): 55 to 151 s each on 16 vCPUs (AMD EPYC, AMD EPYC 9755).", "RPBE single point in our DFT code, with a search for lower electronic states, 5 runs (116 to 120 atoms): 38 to 111 s each on 16 vCPUs (AMD EPYC, AMD EPYC 9755).", "HSE06-D3(BJ) single point in our DFT code, with a search for lower electronic states, 5 runs (116 to 120 atoms): 18 to 31 s each on one H100.", "ωB97M-V single point in our DFT code, with a search for lower electronic states (120 atoms): 54 s on one H200.", "ωB97M-V single point in our DFT code, with a search for lower electronic states, 4 runs (116 to 120 atoms): 52 to 60 s each on one H100.", "search for a molecule's low forms with the learned potential OrbMol-v2, 6 runs (2 to 5 atoms): 9 to 18 s each on 8 vCPUs (AMD EPYC).", "r²SCAN+rVV10 relaxation of a molecule in our DFT code, with the learned potential OrbMol-v2 choosing the steps, 6 runs (2 to 5 atoms): 12 to 17 s each on 16 vCPUs (AMD EPYC).", "r²SCAN+rVV10 single point of a molecule in our DFT code, with a search for lower electronic states, 6 runs (2 to 5 atoms): 31 to 41 s each on 8 vCPUs (AMD EPYC).", "rev-vdW-DF2 single point of a molecule in our DFT code, with a search for lower electronic states, 6 runs (2 to 5 atoms): 18 to 26 s each on 8 vCPUs (AMD EPYC).", "RPBE single point of a molecule in our DFT code, with a search for lower electronic states, 6 runs (2 to 5 atoms): 9 to 12 s each on 8 vCPUs (AMD EPYC).", "HSE06-D3(BJ) single point of a molecule in our DFT code, with a search for lower electronic states, 6 runs (2 to 5 atoms): 17 to 28 s each on 8 vCPUs (AMD EPYC).", "ωB97M-V single point of a molecule in our DFT code, with a search for lower electronic states, 6 runs (2 to 5 atoms): 59 to 99 s each on 8 vCPUs (AMD EPYC).", "r²SCAN+rVV10 single point of the bulk crystal in our DFT code, with a search for lower electronic states (4 atoms): 5 s on 16 vCPUs (AMD EPYC).", "rev-vdW-DF2 single point of the bulk crystal in our DFT code, with a search for lower electronic states (4 atoms): 4 s on 16 vCPUs (AMD EPYC).", "RPBE single point of the bulk crystal in our DFT code, with a search for lower electronic states (4 atoms): 5 s on 16 vCPUs (AMD EPYC).", "HSE06-D3(BJ) single point of the bulk crystal in our DFT code, with a search for lower electronic states (4 atoms): 13 s on one H200.", "ωB97M-V single point of the bulk crystal in our DFT code, with a search for lower electronic states (4 atoms): 16 s on one H200."]}